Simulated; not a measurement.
{"formula": "NaBa3Sm3Si6O20", "space_group": "Ama2", "property": "electric field gradients and quadrupole couplings", "method": {"name": "r²SCAN", "program": "our DFT code", "known_error": "In our tests on 74 crystals, 83 quadrupole couplings of various elements lay typically 10% from the measured ones, and within 25% four times in five, though small ones can be far off."}, "notes": ["The gradients are for atoms at rest. Vzz is the tensor's principal value of largest size. A coupling is the size of eQVzz/h, for the isotope's tabulated quadrupole moment Q (Stone, IAEA, INDC(NDS)-0833, 2021). A site's number counts its element's sites in the structure's order.", "Any hyperfine field from the 4f moments of Sm is left out.", "The remaining notes are on the crystal's structure and ground state.", "Sm is calculated as trivalent, with its 4f electrons held in the core, so their moment and levels are left out. Its PAW file is pslibrary's, regenerated with an added f projector that was set by agreement with VASP.", "Sm's empty 4f level may really lie below the conduction band, and narrow the gap.", "The gap in r²SCAN is usually too narrow, unless a real 4f level lies inside it."], "caution": "Some of these results are doubtful; see the notes after them.", "values": {"sites": {"Na": {"Vzz_1e21_V_per_m2": -0.76, "asymmetry": 0.65, "Vzz_axis": "along b", "isotope": "23Na", "quadrupole_coupling_size_MHz": 1.92, "highest_NQR_line_MHz": 1.02}, "Ba1": {"Vzz_1e21_V_per_m2": 3.21, "asymmetry": 0.71, "isotope": "137Ba", "quadrupole_coupling_size_MHz": 18.3, "highest_NQR_line_MHz": 9.9}, "Ba2": {"Vzz_1e21_V_per_m2": 10.8, "asymmetry": 0.47, "isotope": "137Ba", "quadrupole_coupling_size_MHz": 61.8, "highest_NQR_line_MHz": 32.0}, "Sm1": {"Vzz_1e21_V_per_m2": null}, "Sm2": {"Vzz_1e21_V_per_m2": null}, "Si1": {"Vzz_1e21_V_per_m2": -3.62, "asymmetry": 0.13}, "Si2": {"Vzz_1e21_V_per_m2": 4.11, "asymmetry": 0.73}, "Si3": {"Vzz_1e21_V_per_m2": 2.04, "asymmetry": 0.98}, "Si4": {"Vzz_1e21_V_per_m2": -2.41, "asymmetry": 0.89}, "O1": {"Vzz_1e21_V_per_m2": 8.66, "asymmetry": 0.17, "isotope": "17O", "quadrupole_coupling_size_MHz": 5.36, "highest_NQR_line_MHz": 1.6}, "O2": {"Vzz_1e21_V_per_m2": 4.51, "asymmetry": 0.07, "isotope": "17O", "quadrupole_coupling_size_MHz": 2.79, "highest_NQR_line_MHz": 0.837}, "O3": {"Vzz_1e21_V_per_m2": 7.25, "asymmetry": 0.29, "isotope": "17O", "quadrupole_coupling_size_MHz": 4.49, "highest_NQR_line_MHz": 1.32}, "O4": {"Vzz_1e21_V_per_m2": 4.32, "asymmetry": 0.18, "isotope": "17O", "quadrupole_coupling_size_MHz": 2.67, "highest_NQR_line_MHz": 0.797}, "O5": {"Vzz_1e21_V_per_m2": 3.52, "asymmetry": 0.21, "isotope": "17O", "quadrupole_coupling_size_MHz": 2.18, "highest_NQR_line_MHz": 0.648}, "O6": {"Vzz_1e21_V_per_m2": 3.27, "asymmetry": 0.22, "isotope": "17O", "quadrupole_coupling_size_MHz": 2.02, "highest_NQR_line_MHz": 0.601}, "O7": {"Vzz_1e21_V_per_m2": 3.98, "asymmetry": 0.09, "isotope": "17O", "quadrupole_coupling_size_MHz": 2.47, "highest_NQR_line_MHz": 0.739}, "O8": {"Vzz_1e21_V_per_m2": 3.64, "asymmetry": 0.69, "isotope": "17O", "quadrupole_coupling_size_MHz": 2.25, "highest_NQR_line_MHz": 0.627}, "O9": {"Vzz_1e21_V_per_m2": 3.57, "asymmetry": 0.03, "isotope": "17O", "quadrupole_coupling_size_MHz": 2.21, "highest_NQR_line_MHz": 0.664}, "O10": {"Vzz_1e21_V_per_m2": 3.48, "asymmetry": 0.06, "isotope": "17O", "quadrupole_coupling_size_MHz": 2.16, "highest_NQR_line_MHz": 0.646}, "O11": {"Vzz_1e21_V_per_m2": 4.25, "asymmetry": 0.21, "isotope": "17O", "quadrupole_coupling_size_MHz": 2.63, "highest_NQR_line_MHz": 0.783}, "O12": {"Vzz_1e21_V_per_m2": 6.95, "asymmetry": 0.49, "isotope": "17O", "quadrupole_coupling_size_MHz": 4.3, "highest_NQR_line_MHz": 1.24}}}, "structure": {"cell": {"a": 14.8, "b": 24.03, "c": 5.562}, "sites": [["Na", "4b", 0.25, 0.1117, -0.0003], ["Ba", "4b", 0.25, 0.4175, 0.0736], ["Ba", "8c", 0.1135, 0.2565, 0.0738], ["Sm", "4a", 0, 0, 0.6516], ["Sm", "8c", 0.0313, 0.3895, 0.6474], ["Si", "4b", 0.25, 0.1888, 0.5505], ["Si", "4b", 0.25, 0.319, 0.6058], ["Si", "8c", 0.0573, 0.1513, 0.608], ["Si", "8c", 0.1404, 0.4994, 0.5842], ["O", "4b", 0.25, 0.0144, 0.0871], ["O", "4b", 0.25, 0.1894, 0.2657], ["O", "4b", 0.25, 0.2507, 0.6795], ["O", "4b", 0.25, 0.3226, 0.3175], ["O", "8c", 0.0022, 0.1729, 0.8411], ["O", "8c", 0.0324, 0.1894, 0.3762], ["O", "8c", 0.0328, 0.0892, 0.5209], ["O", "8c", 0.0852, 0.0535, -0.0033], ["O", "8c", 0.1093, 0.4735, 0.8402], ["O", "8c", 0.1183, 0.4511, 0.3845], ["O", "8c", 0.1624, 0.344, 0.7451], ["O", "8c", 0.1653, 0.1568, 0.6798]], "relaxed_in": "r²SCAN", "starting_structure": "a calculated one from the Materials Project"}, "ground_state": {"method": "r²SCAN", "program": "our DFT code", "energy_above_hull_meV_per_atom": 0, "magnetic_order_without_4f_moments": "none"}, "notes_on_the_results": {"notes": ["In 10²¹ V/m², Vzz comes out as −17.9 (asymmetry 0.18) at Sm1 and +8.33 (asymmetry 0.99) at Sm2. That isn't given as a value, since the 4f electrons are frozen as a round shell, which leaves out their own gradient.", "Where the asymmetry is near 1, Vzz's sign and axis say little."]}, "run_times": {"this_property": ["Our DFT code, r²SCAN single point with electric field gradients (66 atoms, 40 k-points): 48 s on 16 vCPUs (AMD EPYC)."]}}